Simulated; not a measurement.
{"formula": "Ta2O5", "space_group": "Cm", "property": "Pockels effect", "method": {"name": "r²SCAN perturbation theory for χ⁽²⁾, the Raman tensors, the Born charges and the vibrations at Γ, in a clamped cell at 0 K and at low optical frequency", "program": "The DFT code, with our own scripts for combining those by Veithen, Gonze and Ghosez's formula", "known_error": "In our tests on ten bulk crystals with gaps over 1.5 eV in r²SCAN, a main entry was typically 16% from the measured one and 0.6 to 1.3 times it, but three or four times off against films of AlN and GaN, and other entries were rougher."}, "notes": ["r is in Voigt's notation, with x along a, y along b and z normal to both. Symmetry gives the entries that aren't listed, and all change sign in the inverted crystal.", "Each largest value is over all polarisations of the light and directions of the field. The field's sense, which isn't given, is the one that makes r positive, and its parts' signs follow that.", "A field E changes the refractive index n by −n³rE/2.", "A direction in square brackets is a lattice vector's.", "The electrons' and the ions' parts are given for the six largest entries only.", "The values leave out spin–orbit coupling.", "The remaining notes are on the crystal's structure and ground state.", "In a wide-gap oxide of Ti, V, Nb, Ta, Mo or W, the gap in r²SCAN is typically 0 to 15% below the measured edge of absorption, by our tests."], "caution": "The crystal's structure or ground state is in some doubt; see the notes after the results.", "structure": {"cell": {"a": 12.646, "b": 6.989, "c": 7.149, "beta": 121.84}, "sites": [["Ta", "2a", 0, 0, 0], ["Ta", "2a", 0.0483, 0, 0.5536], ["Ta", "2a", 0.4796, 0, 0.4523], ["Ta", "2a", 0.5438, 0, 0.0457], ["Ta", "4b", 0.2739, 0.2641, 0.0405], ["O", "2a", 0.0739, 0, 0.3191], ["O", "2a", 0.3158, 0, 0.161], ["O", "2a", 0.5091, 0, 0.7394], ["O", "2a", 0.5946, 0, 0.3662], ["O", "2a", 0.7285, 0, 0.1449], ["O", "2a", 0.8262, 0, 0.9456], ["O", "2a", 0.9562, 0, 0.7042], ["O", "4b", 0.1249, 0.208, 0.0603], ["O", "4b", 0.165, 0.1948, 0.737], ["O", "4b", 0.4239, 0.2005, 0.9943], ["O", "4b", 0.4255, 0.269, 0.3751]], "relaxed_in": "r²SCAN", "starting_structure": "a calculated one from the Materials Project"}, "values": {"largest_r_pm_per_V": 2.77, "largest_n3r_pm_per_V": 25.9, "largest_n3r_over_the_permittivity_along_the_field_pm_per_V": 1.15, "of_the_largest_r": {"light_polarised": "along [101]", "field": "at θ = 66° from z and φ = 0° from x", "electrons_part_pm_per_V": 0.49, "ions_part_pm_per_V": 2.27, "clamped_permittivity_along_the_field": 22.6, "vibrations_that_give_most": [{"frequency_cm-1": 167, "part_pm_per_V": 1.66, "kinetic_energy": "59% on O and 41% on Ta"}, {"frequency_cm-1": 99, "part_pm_per_V": -0.92, "kinetic_energy": "88% on Ta and 12% on O"}]}, "r_pm_per_V": {"r33": -1.83, "r11": -1.69, "r51": -1.45, "r62": 1.17, "r13": -0.99, "r21": -0.92, "r23": 0.68, "r42": 0.64, "r53": 0.13, "r31": -0.06}, "electrons_parts_pm_per_V": {"r33": -0.45, "r11": -0.25, "r51": -0.23, "r62": -0.01, "r13": -0.22, "r21": 0.0}, "ions_parts_pm_per_V": {"r33": -1.37, "r11": -1.45, "r51": -1.22, "r62": 1.18, "r13": -0.77, "r21": -0.92}, "refractive_indices_for_light_polarised": {"at θ = 51° from z and φ = 0° from x": 2.104, "along b": 2.185, "at θ = 39° from z and φ = 180° from x": 2.3}}, "measured": ["Measured on Ta2O5 (phase not stated): refractive index 2.24 (single crystal, at 514.5 nm).", "Measured on Ta2O5 (phase not stated): refractive index 2.28 (at 400 nm).", "Measured on Ta2O5 (phase not stated): refractive index 2.27 (at 488 nm)."], "ground_state": {"method": "r²SCAN", "program": "dft", "energy_above_hull_meV_per_atom": 56, "magnetic_order": "none"}, "notes_on_the_results": {"notes": ["The electrons' response keeps r²SCAN's own gap, which is about 3.7 eV on its k-mesh, though a mesh can miss the band edges. The cell is clamped, as above its acoustic resonances, so the part that a piezoelectric strain adds is left out.", "The product n³r is largest for about the same light and field as r.", "The ratio of n³r to the clamped permittivity along the field is largest for about the same light and field as r.", "The remaining notes are on the crystal's structure and ground state.", "The crystal's relaxation began in space group P1 with 21 atoms in the primitive cell, and ended within 0.03 Å of the higher symmetry of space group Cm.", "The crystal lies 56 meV per atom above another structure of this formula, one built by analogy with a form of Nb₂O₅, in space group C2/c.", "Another structure of this formula, one from the Materials Project in space group C2/m, lies 42 meV per atom below the crystal."]}, "run_times": {"this_property": ["r²SCAN DFPT Raman tensors and χ⁽²⁾ with their ground state (21 atoms, 3×3×3 k-mesh, further k-points of its own for the field's response): 2.7 min on 16 vCPUs (Intel Xeon).", "r²SCAN DFPT Γ-point phonons, permittivity and Born charges with their ground state (21 atoms, 48 k-points, further k-points of its own for the field's response): 58 s on 16 vCPUs (AMD EPYC).", "Together these used 59 vCPU-minutes."]}}